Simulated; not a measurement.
{"formula": "La2Co3RuGe4", "space_group": "P-4m2", "property": "magnetic ground state among collinear orders", "method": {"name": "r²SCAN", "program": "dft", "known_error": "On metals of V to Ni other than oxides and halides in our tests, it told rightly whether a magnet has a net moment or is an antiferromagnet in 82 of 96, made strong magnets' net moments 14% too large on average, and gave moments to 13 of 22 that have no magnetic order. Its competing phases and elements may have used any of our builds. Put on one zero, their energies agreed within 0.13 meV per atom in nine of ten, but about one magnetic run in fifty ended in another state."}, "notes": ["The moments are spins alone, and a site's is that within a sphere whose radius is about 0.4 of its atom's shortest bond.", "A label such as Co1 counts that element's sites, in the structure's order.", "r²SCAN puts the magnetic metals Cr, Fe and Co too low in energy beside many of their compounds, so one that has been made can seem unstable, most of all where that element is among its competing phases.", "Plain r²SCAN's moments in the antiferromagnetic metals that we tested were about right where the measured ones are large, but 1 to 2 μB too high where those are about 2 μB or less. Plain r²SCAN also gives moments, small or large, to many metals that have no magnetic order."], "caution": "Some of these results are doubtful; see the notes after them.", "structure": {"cell": {"a": 4.151, "c": 10.248}, "sites": [["La", "2g", 0, 0.5, 0.2445], ["Co", "1a", 0, 0, 0], ["Co", "1b", 0.5, 0.5, 0], ["Co", "1c", 0.5, 0.5, 0.5], ["Ru", "1d", 0, 0, 0.5], ["Ge", "2g", 0, 0.5, 0.616], ["Ge", "2g", 0, 0.5, 0.8896]], "relaxed_in": "r²SCAN", "starting_structure": "a calculated one, made by putting other elements into a structure from the Materials Project or the Crystallography Open Database and relaxing it with the learned potential PET-OMat"}, "values": {"magnetic_order": "antiferromagnetic", "kind_of_order_is_decided_in_this_method": true, "net_moment_μB_per_formula_unit": 0.0, "site_moments_μB": {"Co1": [1.13, -1.13], "Co2": [1.16, -1.16]}, "list_of_orders": [{"order": "the ground state's order (spins opposed in half of the Co1–Co2 pairs at 2.94 Å, all of the Co1–Co1 pairs at 4.16 Å and none at 10.18 Å)", "energy_meV_per_magnetic_atom": -1.3}, {"order": "parallel spins (0.9 μB on Co)", "energy_meV_per_magnetic_atom": 0}, {"order": "spins opposed in half of the Co1–Co2 pairs at 2.94 Å, all of the Co1–Co1 pairs at 4.16 Å and all at 10.18 Å", "energy_meV_per_magnetic_atom": 2.7}, {"order": "spins opposed in all of the Co1–Co2 pairs at 2.94 Å, none of the Co1–Co1 pairs at 4.16 Å and none at 10.18 Å", "energy_meV_per_magnetic_atom": 65}]}, "ground_state": {"method": "r²SCAN", "program": "dft", "energy_above_hull_meV_per_atom": 12}, "notes_on_the_results": {"notes": ["By their coarse meshes of k-points, the list's energies can be several meV off.", "Spins are opposed in half of the Co1–Co2 pairs at 2.94 Å and in all of the Co1–Co1 pairs at 4.15 Å. The spins form alternating (110) layers, 2.9 Å apart.", "This is the lowest state found from 11 collinear starts. The list's distances and energies, per magnetic atom, are from rougher runs with fewer k-points, on the structure relaxed from parallel spins. With the two compared states relaxed and with the full k-points, this state lies 14.0 meV per magnetic atom below parallel spins. The list leaves out further states, from +4.6 up. The atoms that count as magnetic here are 2/3 of the Co.", "In its magnetic order, a distortion strains the crystal by up to 0.6%, which is averaged out in the structure that is given."]}}